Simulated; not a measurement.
{"formula": "RbYbO2", "space_group": "R-3m", "property": "infrared spectrum", "method": {"name": "r²SCAN, from the harmonic vibrations at Γ and the Born charges, with those charges from Berry phases, and with the electronic permittivity in HSE06", "program": "dft", "known_error": "In our tests of r²SCAN on 200 measured infrared and Raman lines of 41 crystals, half of the frequencies were within 1.6% and nine in ten within 7%, soft ones worst, but no intensity was compared with a measurement; none of those tests was on a magnet."}, "notes": ["In our tests HSE06's electronic permittivity was 5% below the measured one in MnO, and 7 to 25% below PBEsol+U's in four oxides.", "By symmetry, the optical modes are A1g + Eg, seen in Raman spectra alone; and 2A2u + 2Eu, seen in infrared spectra alone.", "Only a few kinds of bond are examined in naming a mode's motion, so it may also stretch others.", "The lines are at their harmonic, transverse frequencies. Stability away from Γ wasn't calculated. Intensities are areas, averaged over directions and for a mole of the formula as it's written. A relative one has the largest as 100, and is null where symmetry forbids the line. Brackets give the direction of the field that is absorbed. Only the main shares of the kinetic energy are given.", "The values leave out spin–orbit coupling.", "The remaining notes are on the crystal's structure and ground state.", "r²SCAN binds trivalent Yb too weakly, by about 0.6 eV for each Yb atom beyond its usual error, and divalent YbCl₂ by 0.4, in our tests against measurement. It also puts Yb's filled 4f levels too high, which narrows the gap of a compound of divalent Yb or closes it.", "Beside the open 4f shell of trivalent Ce, Eu or Yb, the gap in r²SCAN usually opens at the 4f levels, and was 4 to 8 times too narrow in our tests on five oxides.", "With spin–orbit coupling a gap in r²SCAN is usually too narrow, so it needn't be nearer the real one than the gap without.", "r²SCAN can choose the wrong magnetic order, or give one to a crystal that really has none."], "caution": "The crystal's structure or ground state is in some doubt; see the notes after the results.", "structure": {"cell": {"a": 3.426, "c": 19.375}, "sites": [["Rb", "3a", 0, 0, 0], ["Yb", "3b", 0, 0, 0.5], ["O", "6c", 0, 0, 0.2244]], "relaxed_in": "r²SCAN", "starting_structure": "a measured one from the Crystallography Open Database"}, "values": {"infrared_active_lines": 4, "strongest_line_cm-1": 254, "its_intensity_km_per_mol": 1761, "total_intensity_km_per_mol": 2307, "highest_polar_longitudinal_frequency_cm-1": 509, "lines": [{"frequency_cm-1": 71, "symmetry": "Eu (⊥ c)", "relative_intensity": 0, "raman_active": false, "kinetic_energy": "Rb 70%, Yb 28%"}, {"frequency_cm-1": 147, "symmetry": "A2u (∥ c)", "relative_intensity": 5, "raman_active": false, "kinetic_energy": "Rb 70%, Yb 21%"}, {"frequency_cm-1": 254, "symmetry": "Eu (⊥ c)", "relative_intensity": 100, "raman_active": false, "kinetic_energy": "O 87%", "motion": "stretches Yb–O"}, {"frequency_cm-1": 338, "symmetry": "A2u (∥ c)", "relative_intensity": 26, "raman_active": false, "kinetic_energy": "O 80%, Yb 19%"}, {"frequency_cm-1": 343, "symmetry": "Eg", "relative_intensity": null, "raman_active": true, "kinetic_energy": "O 100%", "motion": "stretches Yb–O"}, {"frequency_cm-1": 485, "symmetry": "A1g", "relative_intensity": null, "raman_active": true, "kinetic_energy": "O 100%"}]}, "ground_state": {"method": "r²SCAN", "program": "dft", "energy_above_hull_meV_per_atom": 0, "magnetic_order": "ferromagnetic", "kind_of_order_is_decided_in_this_method": false}, "notes_on_the_results": {"notes": ["The Born charges, as means over directions and each element's atoms, are 1.30 for Rb, 3.40 for Yb and −2.35 for O. A line's dipole needn't follow from the mean Born charges, since their principal values run from 1.07 to 1.75 for Rb and from 2.21 to 3.99 for Yb.", "The remaining notes are on the crystal's structure and ground state.", "The magnetic order is undecided, since the lowest states are too close to rank with confidence."]}, "run_times": {"this_property": ["r²SCAN finite-difference Γ-point phonons with their ground state (4 atoms, 432 k-points, spin-polarised): 32 s on 16 vCPUs (AMD EPYC).", "r²SCAN single point with Berry-phase polarisation (4 atoms, 11×11×11 k-mesh, spin-polarised): 75 s on 4 vCPUs (Intel Xeon).", "r²SCAN single point with Berry-phase polarisation, 4 runs (4 atoms, 11×11×11 k-mesh, spin-polarised): 36 to 63 s each on 16 vCPUs, summing to 3.1 min.", "HSE06 single point (4 atoms, 196 k-points, spin-polarised): 69 s on 16 vCPUs (Intel Xeon).", "HSE06 DFPT permittivity and Born charges with their ground state (4 atoms, 196 k-points, 256-point k-mesh for the field's response in a reduced basis, 672-point k-mesh for the sum of the electric susceptibility, 4×4×4 k-mesh for the exact exchange in that response, spin-polarised): 7.5 min on 32 vCPUs (AMD EPYC).", "Together these used 5.4 vCPU-hours."]}}